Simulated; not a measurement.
{"property": "formation energy and charge levels of a defect in a 2D semiconductor or insulator", "host": "monolayer phosphorene (black phosphorus)", "formula": "P", "defect": "an adatom of Co", "symbol": "Co_ad", "series": ["Adatoms on monolayer phosphorene, with what is put in changing", "Monolayers with Co as an adatom, with the host changing"], "method": "Plane-wave PAW DFT in our DFT code, on a free-standing monolayer that repeats only in its plane, with no symmetry and no vibrations. r²SCAN+rVV10 made 126 rough relaxations in a cell of 48 sites at one k-point, from different sites, remade bonds, random moves and net spins, and from the lowest neutral shapes among 120 relaxations in the learned potential PET-MAD and in another. r²SCAN+rVV10 relaxed the lowest few at each charge in the main cell of 144 sites at Γ, and HSE06, which has no dispersion here, relaxed the lowest few of those, and each charge's shape at the next. r²SCAN+rVV10 also tried HSE06's lowest. rev-vdW-DF2 relaxed only r²SCAN+rVV10's lowest, or failing that HSE06's. Each of these three functionals has its own lattice, which is held. Forces were brought under 0.025 eV/Å. The charges from −2 to +2 were tried. The screened hybrid is a single point on HSE06's structure. It is r²SCAN with a share of exact exchange that follows the sheet's calculated screening, from 7% at short range to 100% at long range. Spin–orbit coupling is only in the values that name it, which are single points with any moment along the normal. Each listed charge's lowest state in the main cell was tested by our DFT code's search for lower electronic states. A charged cell is corrected to a lone defect by our own form of the dielectric-slab correction (after Komsa and others, Phys. Rev. X 4, 031044), with r²SCAN+rVV10's static polarisabilities and the far atoms' potentials. The large cell has 256 sites.", "lab_check_and_known_error": "This kind missed its lab check for levels, sites and ionisation energies, and passed it for the type of doping. The levels were measured by tunnelling in Mo and W dichalcogenides on substrates, while these sheets are free, and are themselves uncertain by 0.1 to 0.35 eV. With spin–orbit shifts added, HSE06's one-electron levels missed 21 measured depths by 0.30 eV on average (14% of the gap, against a mark of 10%), mostly by being shallower, and ordered 87% of clearly different pairs rightly. Its charge transition levels missed 12 by 0.29 eV (15%), the screened hybrid's by 0.27 (14%), and both ordered only 55% rightly. HSE06 had the measured type of doping in 24 of 26 cases, and the site, shape or spin in 10 of 14, some of them measured on thicker crystals, and two hosts' ionisation energies missed by 3% on average. Before doubtful measurements were set aside those were 25 of 29, 10 of 15 and, for three hosts, 6%. No formation energy was checked against a measurement. In r²SCAN+rVV10, and mostly in Mo and W dichalcogenides, a cell about twice as large moved formation energies and levels by 0.02 eV on average (under 1% of the mean energy or gap), though a shallow carrier's can move by 0.2. In that functional VASP repeated 49 formation energies to 0.02 eV on average (0.7% of their mean size), and 99 levels to under 0.01 eV (0.3% of the gap). In 59 cases from across this kind, a search with three times the starts found an HSE06 state that was over 0.1 eV lower (4% of a typical gap) at 10 of 195 charges, by up to 0.85 eV, though at none in a Mo or W dichalcogenide.", "definitions": "A defect counts as named while its guests stay near their sites and no other atom leaves its own by most of a bond. Other defects of the same atoms, such as swaps, weren't searched in full. Charge transition levels are thermodynamic, between the lowest shapes and spins found at each charge, and include the weakly screened energy of charging a sheet in vacuum. Of the band gaps, only the screened hybrid's and G₀W₀'s have that energy too, so a level just beyond another method's edge (a negative depth) can be inside a free sheet's gap. The screened hybrid's depths can be a few tenths of an eV too large, as its gap is mostly wider than G₀W₀'s and lacks spin–orbit coupling. A substrate or a dielectric would narrow the gap, and make donors and acceptors shallower. A carrier spreads over the cell if its mean weight on the outer half of the atoms is over 60% of that on all. A charge that is only such a carrier isn't counted, and a method that doesn't hold a charge has no value for its levels. A defect that is positive at mid-gap acts as a donor, and one that is negative as an acceptor, while a neutral one may still be a deep trap. There two charges are given where a level lies within 0.1 eV, and a neutral defect's spread carrier counts as given up. The screening length is 2π times the in-plane polarisability. One-electron levels are Kohn–Sham eigenvalues above that method's valence band, aligned by the far atoms with no charge correction. They're among the ten bands on either side of the last filled one, less those that spread over the cell. Without spin or spin–orbit coupling each holds two electrons. HSE06's solid reservoirs have r²SCAN+rVV10's cells, which are scaled to its own minimum unless they hold layers, chains or molecules. In a limit that is rich in one of the host's elements, the monolayer sets the other's, and no further compound is considered. A method in which the monolayer is unstable against its elements has no such limits. Heights count from the bent sheet, and nearest atoms are in Å from the defect's middle, with z along the normal. Moments are Hirshfeld's. A small v is a vacancy.", "notes": ["The functionals differ over magnetic metals, and HSE06 suits them least, so formation energies from metallic Co are less sure, though the levels don't rest on that. In HSE06, r²SCAN+rVV10 and rev-vdW-DF2 that metal has 2.0, 1.7 and 1.6 μB, and a cohesion of 3.2, 4.9 and 5.2 eV an atom.", "In HSE06 and r²SCAN+rVV10 neutral Co_ad is metastable, since the same atoms are lower as another defect, which is described at the end. No barrier between them was calculated, and no other neutral value is of that form.", "Co_ad(0) is counted, in r²SCAN+rVV10 and the runs that start from it, with a net spin of 1 μB.", "Co_ad(-1) is counted, in r²SCAN+rVV10 and the runs that start from it, with a net spin of 0 μB and another shape. There: One Co lies 1.03 Å beyond the sheet's outer plane of atoms, in a hollow, with 3 P at 2.05 and 2.10 (×2) Å. The sheet bends by 0.2 Å across the cell.", "At the charge +2, HSE06 didn't hold a further hole at the defect.", "In HSE06 the level to the charge -2 lies well inside the conduction band, and isn't listed."], "host_values": {"lattice_constants_Å": {"HSE06": [3.284, 4.583], "r²SCAN+rVV10": [3.288, 4.587], "rev-vdW-DF2": [3.309, 4.541]}, "bonds_in_HSE06_Å": {"P–P": [2.2, 2.23]}, "band_gap_eV": {"HSE06": 1.6, "screened hybrid": 2.15, "r²SCAN+rVV10": 1.03, "rev-vdW-DF2": 0.78, "r²SCAN+rVV10 with spin–orbit coupling": 1.03, "G₀W₀ from r²SCAN, on HSE06's structure": 2.18}, "valence_band_from_the_vacuum_eV": {"HSE06": -5.46, "screened hybrid": -5.76, "r²SCAN+rVV10": -5.2, "rev-vdW-DF2": -5.16, "r²SCAN+rVV10 with spin–orbit coupling": -5.2}, "static_screening_length_in_r²SCAN+rVV10_Å": 32.4}, "formation_energy_when_neutral_eV": {"caution": "Some of these results are doubtful; see the notes after them.", "from hcp Co": {"HSE06": 1.22, "r²SCAN+rVV10": 1.67, "rev-vdW-DF2": 1.48, "r²SCAN+rVV10 in the large cell": 1.67}, "notes_on_the_results": {"caution": ["At the charge 0, r²SCAN+rVV10 has another shape or spin than HSE06, and rev-vdW-DF2 starts from that. At the charge 0 the same atoms were 0.6 eV lower as another defect, in r²SCAN+rVV10, which isn't counted."]}}, "energy_released_as_the_free_neutral_atom_joins_the_sheet_eV": {"HSE06": 2.01, "r²SCAN+rVV10": 3.23, "rev-vdW-DF2": 3.69, "r²SCAN+rVV10 in the large cell": 3.22}, "charge_with_the_Fermi_level_at_mid_gap": {"HSE06": "+1 or 0", "screened hybrid": "+1 or 0", "r²SCAN+rVV10": "0", "rev-vdW-DF2": "0"}, "charges_stable_within_the_gap": {"HSE06": [1, 0], "screened hybrid": [1, 0, -1]}, "charge_transition_levels": [{"transition": "(+1/0)", "caution": "Some of these results are doubtful; see the notes after them.", "from_the_vacuum_eV": {"HSE06": -4.57, "screened hybrid": -4.71, "r²SCAN+rVV10": -4.92, "rev-vdW-DF2": -5.32, "r²SCAN+rVV10 with spin–orbit coupling": -4.92, "r²SCAN+rVV10 in the large cell": -4.92}, "above_the_valence_band_eV": {"HSE06": 0.89, "screened hybrid": 1.05, "r²SCAN+rVV10": 0.28, "rev-vdW-DF2": -0.17, "r²SCAN+rVV10 with spin–orbit coupling": 0.28, "r²SCAN+rVV10 in the large cell": 0.28}, "below_the_conduction_band_eV": {"HSE06": 0.71, "screened hybrid": 1.1, "r²SCAN+rVV10": 0.75, "rev-vdW-DF2": 0.95, "r²SCAN+rVV10 with spin–orbit coupling": 0.75, "r²SCAN+rVV10 in the large cell": 0.75}, "notes_on_the_results": {"caution": ["At the charge 0, r²SCAN+rVV10 has another shape or spin than HSE06, and rev-vdW-DF2 starts from that. At the charge 0 the same atoms were 0.6 eV lower as another defect, in r²SCAN+rVV10, which isn't counted."]}}, {"transition": "(0/-1)", "caution": "Some of these results are doubtful; see the notes after them.", "from_the_vacuum_eV": {"HSE06": -3.84, "screened hybrid": -3.91, "r²SCAN+rVV10": -3.86, "rev-vdW-DF2": -4.16, "r²SCAN+rVV10 with spin–orbit coupling": -3.86, "r²SCAN+rVV10 in the large cell": -3.87}, "above_the_valence_band_eV": {"HSE06": 1.62, "screened hybrid": 1.85, "r²SCAN+rVV10": 1.34, "rev-vdW-DF2": 0.99, "r²SCAN+rVV10 with spin–orbit coupling": 1.34, "r²SCAN+rVV10 in the large cell": 1.33}, "below_the_conduction_band_eV": {"HSE06": -0.02, "screened hybrid": 0.3, "r²SCAN+rVV10": -0.31, "rev-vdW-DF2": -0.21, "r²SCAN+rVV10 with spin–orbit coupling": -0.31, "r²SCAN+rVV10 in the large cell": -0.29}, "notes_on_the_results": {"caution": ["At the charge 0, r²SCAN+rVV10 has another shape or spin than HSE06, and rev-vdW-DF2 starts from that. At the charge -1, r²SCAN+rVV10 has another shape or spin than HSE06, and rev-vdW-DF2 starts from that. At the charge 0 the same atoms were 0.6 eV lower as another defect, in r²SCAN+rVV10, which isn't counted. At the charge -1 the same atoms were 0.3 eV lower as another defect, in r²SCAN+rVV10's rough search, which isn't counted."]}}], "agreement_of_the_methods": "HSE06, r²SCAN+rVV10 and rev-vdW-DF2 agree on the sign of the formation energy from the elements, and span 0.45 eV, or 27% of the largest. HSE06, screened hybrid, r²SCAN+rVV10 and rev-vdW-DF2 agree on its charge at mid-gap, though a level lies close to there. From the vacuum, the 4 functionals' (+1/0) levels span 0.75 eV, or 47% of HSE06's gap. From the vacuum, the 4 functionals' (0/-1) levels span 0.32 eV, or 20% of HSE06's gap.", "states": [{"charge": 1, "method": "HSE06", "net_spin_μB": 2, "structure": "One Co lies 1.20 Å beyond the sheet's outer plane of atoms, in a hollow, with 3 P at 2.26 and 2.36 (×2) Å. The sheet bends by 0.2 Å across the cell.", "largest_moments_μB": ["Co 1.90"], "Bader_charges_e": ["Co +0.54"], "one_electron_levels_in_the_gap_eV": {"HSE06": ["1.34: up, empty, 82% on P, 18% on Co", "1.57: up, empty, 96% on P", "1.43: down, empty, 90% on P, 10% on Co"], "r²SCAN+rVV10 with spin–orbit coupling": ["0.78: empty", "0.85: empty", "0.95 (×2): empty"]}, "charge_correction_eV": 0.65, "nearest_atoms": ["Co 0.00 0.00 2.05", "P 0.00 1.87 0.78", "P -1.53 -1.27 0.79", "P 1.54 -1.27 0.80", "P 0.00 -2.83 0.77"]}, {"charge": 0, "method": "HSE06", "net_spin_μB": 3, "structure": "One Co lies 1.28 Å beyond the sheet's outer plane of atoms, in a hollow, with 3 P at 2.24 and 2.35 (×2) Å. The sheet bends by 0.3 Å across the cell.", "largest_moments_μB": ["Co 2.17", "P 0.06", "P 0.06", "P 0.06", "P 0.05"], "Bader_charges_e": ["Co +0.39"], "one_electron_levels_in_the_gap_eV": {"HSE06": ["1.17: up, filled, 76% on P, 24% on Co"], "r²SCAN+rVV10 with spin–orbit coupling": ["0.05: filled", "0.17: filled"]}, "nearest_atoms": ["Co 0.00 0.00 2.08", "P 0.00 1.81 0.77", "P -1.52 -1.21 0.76", "P 1.53 -1.21 0.76", "P 0.00 -2.77 0.77"], "next_states_found": [{"higher_by_eV": {"HSE06": 0.19}, "net_spin_μB": 1, "structure": "One Co lies 1.09 Å beyond the sheet's outer plane of atoms, in a hollow, with 3 P at 2.16 and 2.20 (×2) Å. The sheet bends by 0.1 Å across the cell."}, {"higher_by_eV": {"HSE06": 0.19}, "net_spin_μB": 3, "structure": "One P lies 1.12 Å outwards and 0.72 Å sideways from a site of P, with 2 P at 2.22 Å and 1 Co at 2.25 Å. From it, that site's other neighbours are 1 P at 3.78 Å. One Co lies 0.20 Å outwards and 1.26 Å sideways from a site of P, with 4 P at 2.25, 2.33 and 2.50 (×2) Å. The sheet bends by 0.3 Å across the cell."}]}, {"charge": -1, "method": "HSE06", "net_spin_μB": 2, "structure": "One P lies 1.15 Å outwards and 0.78 Å sideways from a site of P, with 2 P at 2.20 Å and 1 Co at 2.30 Å. From it, that site's other neighbours are 1 P at 3.71 Å. One Co lies 0.39 Å outwards and 1.32 Å sideways from a site of P, with 4 P at 2.30, 2.36 and 2.42 (×2) Å. The sheet bends by 0.4 Å across the cell.", "largest_moments_μB": ["Co 1.88"], "Bader_charges_e": ["P -0.24", "Co +0.43"], "one_electron_levels_in_the_gap_eV": {"HSE06": ["0.24: up, filled, 92% on P, 8% on Co", "0.59: up, filled, 84% on P, 16% on Co", "0.10: down, filled, 90% on P, 10% on Co", "0.68: down, filled, 69% on P, 31% on Co"], "r²SCAN+rVV10 with spin–orbit coupling": ["0.52 (×2): filled", "0.70 (×2): filled"]}, "charge_correction_eV": 0.62, "nearest_atoms": ["P 0.00 0.96 2.17", "Co 0.01 -1.14 1.23", "P -1.80 1.84 1.25", "P 1.79 1.84 1.25", "P 0.00 -0.79 -1.10", "P 1.55 -2.88 0.55", "P -1.55 -2.88 0.56", "P -3.21 0.15 0.94", "P 3.20 0.15 0.94", "P 0.00 -4.42 0.64", "P 1.69 -2.13 -1.52", "P -1.70 -2.13 -1.51", "P 1.60 2.48 -0.88", "P -1.60 2.48 -0.88"], "next_states_found": [{"higher_by_eV": {"HSE06": 0.31}, "net_spin_μB": 0, "structure": "One P lies 0.92 Å outwards and 0.50 Å sideways from a site of P, with 2 P at 2.15 and 2.17 Å and 1 Co at 2.18 Å. From it, that site's other neighbours are 1 P at 3.20 Å. One Co lies 0.09 Å beyond the sheet's outer plane of atoms, in a hollow, with 5 P at 2.17 (×2), 2.18, 2.24 and 2.31 Å. Of the host's atoms, these have drawn apart: P–P from 2.20 to 2.84 Å. The sheet bends by 0.5 Å across the cell."}]}], "lowest_neutral_shapes_of_the_search": [{"method": "r²SCAN+rVV10, roughly, in the small cell", "above_the_lowest_eV": 0.0, "net_spin_μB": 1, "structure": "One Co lies 1.04 Å beyond the sheet's outer plane of atoms, in a hollow, with 3 P at 2.13 and 2.16 (×2) Å."}, {"method": "r²SCAN+rVV10, roughly, in the small cell", "above_the_lowest_eV": 0.07, "net_spin_μB": 1, "structure": "One Co lies 0.32 Å beyond the sheet's outer plane of atoms, in a hollow, with 4 P at 2.09, 2.25 and 2.29 (×2) Å. Of the host's atoms, these have drawn apart: P–P from 2.25 to 2.94 Å. The sheet bends by 0.2 Å across the cell."}, {"method": "r²SCAN+rVV10, roughly, in the small cell", "above_the_lowest_eV": 0.26, "net_spin_μB": 3, "structure": "One P lies 1.04 Å outwards and 0.61 Å sideways from a site of P, with 1 Co at 2.21 Å and 2 P at 2.21 Å. From it, that site's other neighbours are 1 P at 3.74 Å. One Co lies 0.08 Å outwards and 1.31 Å sideways from a site of P, with 4 P at 2.21, 2.29 and 2.41 (×2) Å. The sheet bends by 0.3 Å across the cell."}, {"method": "r²SCAN+rVV10, roughly, in the small cell", "above_the_lowest_eV": 0.32, "net_spin_μB": 1, "structure": "One Co lies 0.51 Å beyond the sheet's outer plane of atoms, in a hollow, with 4 P at 2.11, 2.15 and 2.26 (×2) Å. Of the host's atoms, these have drawn apart: P–P from 2.21 to 2.92 Å. The sheet bends by 0.1 Å across the cell."}], "the_same_neutral_atoms_as_another_defect": {"lower_by_eV": {"HSE06": 0.04, "r²SCAN+rVV10": 0.6}, "method": "HSE06", "net_spin_μB": 1, "structure": "One Co lies 0.26 Å from the sheet's middle plane, in a hollow, with 6 P at 2.25 (×2), 2.28 (×3) and 2.38 Å. Of the host's atoms, these have drawn apart: P–P from 2.23 to 3.12 Å (×2). The sheet bends by 0.3 Å across the cell."}, "run_times": ["r²SCAN+rVV10 single point in our DFT code (48 atoms): 12 s on 4 vCPUs (AMD EPYC).", "r²SCAN+rVV10 rough relaxations of the search, up to eight in turn, in our DFT code, 24 runs (49 atoms): 34 to 3,288 s each on 4 vCPUs (AMD EPYC, Intel Xeon).", "relaxations with a learned potential, and not DFT (49 atoms): 14 s on one shared H100.", "relaxations with the learned potential PET-MAD, and not DFT (49 atoms): 113 s on 16 vCPUs (AMD EPYC).", "r²SCAN+rVV10 single point in our DFT code, 6 runs (144 to 145 atoms): 41 to 123 s each on 16 vCPUs (AMD EPYC).", "r²SCAN+rVV10 relaxation in our DFT code, 14 runs (145 atoms): 83 to 1,117 s each on 16 vCPUs (AMD EPYC, Intel Xeon).", "HSE06 single point in our DFT code (144 atoms): 13 s on one H200.", "HSE06 relaxation in our DFT code, 5 runs (145 atoms): 26 to 49 s each on one H200.", "HSE06 relaxation in our DFT code, 7 runs (145 atoms): 18 to 56 s each on one H100.", "r²SCAN+rVV10 search for a lower electronic state in our DFT code, 5 runs (145 atoms): 202 to 1,202 s each on 16 vCPUs (AMD EPYC, Intel Xeon).", "HSE06 search for a lower electronic state in our DFT code (145 atoms): 47 s on one H200.", "HSE06 relaxation in our DFT code (145 atoms): 404 s on 16 vCPUs (AMD EPYC).", "HSE06 search for a lower electronic state in our DFT code, 3 runs (145 atoms): 971 to 1,737 s each on 16 vCPUs (AMD EPYC).", "screened hybrid single point in our DFT code (144 atoms): 36 s on one H200.", "screened hybrid single point with a search for a lower electronic state in our DFT code, 3 runs (145 atoms): 144 to 221 s each on one H200.", "rev-vdW-DF2 single point in our DFT code (144 atoms): 20 s on 16 vCPUs (AMD EPYC).", "rev-vdW-DF2 relaxation with a search for a lower electronic state in our DFT code, 4 runs (145 atoms): 76 to 386 s each on 16 vCPUs (AMD EPYC).", "r²SCAN+rVV10 spin–orbit single point in our DFT code (144 atoms): 17 s on one H200.", "r²SCAN+rVV10 spin–orbit single point with a search for a lower electronic state in our DFT code, 3 runs (145 atoms): 22 to 43 s each on one H200.", "r²SCAN+rVV10 single point in our DFT code (256 atoms): 12 s on one H200.", "r²SCAN+rVV10 relaxation in our DFT code, 3 runs (257 atoms): 26 to 29 s each on one H200.", "r²SCAN+rVV10 search for a lower electronic state in our DFT code, in which at least one calculation stopped for want of memory (145 atoms): 166 s on 16 vCPUs (AMD EPYC).", "r²SCAN+rVV10 search for a lower electronic state in our DFT code (145 atoms): 331 s on 60 vCPUs (Intel Xeon).", "HSE06 search for a lower electronic state in our DFT code (145 atoms): 95 s on one H100.", "screened hybrid single point with a search for a lower electronic state in our DFT code (145 atoms): 189 s on one H100.", "r²SCAN+rVV10 spin–orbit single point with a search for a lower electronic state in our DFT code (145 atoms): 42 s on one H100.", "r²SCAN+rVV10 relaxation in our DFT code (257 atoms): 96 s on one H100."]}